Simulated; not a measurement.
{"formula": "C20H44Li2N4", "space_group": "P-1", "property": "doping limits", "method": {"name": "r²SCAN+rVV10 supercells of the charged native defects, at one k-point, corrected for their size, and set against HSE06's band edges", "program": "VASP 6.6.1, with our DFT code for the band edges and the permittivity, and pydefect 0.10.1 for the correction", "known_error": "Where two crystals' limits differed by 0.75 eV or more, the one with the lower value had reached the higher measured carrier density in 26 of 26 p-type pairs, mostly against three oxides, and 36 of 47 n-type ones, and in wide gaps the limits can be too hopeful by 0.7 eV or more."}, "notes": ["A limit is the Fermi level at which the first of these native defects costs nothing, and says nothing of whether a dopant dissolves or is shallow.", "The remaining notes are on the crystal's structure and ground state.", "The gap in r²SCAN+rVV10 is typically 20 to 30% too narrow, by our tests."], "caution": "Some of these results are doubtful; see the notes after them.", "values": {"host_band_gap_eV": 4.34, "p_type_limit_above_valence_band_eV": null, "n_type_limit_below_conduction_band_eV": null, "growth_for_these_limits": "the only one that competing phases leave"}, "structure": {"cell": {"a": 7.674, "b": 8.805, "c": 9.04, "alpha": 108.26, "beta": 111.68, "gamma": 91.66}, "sites": [["Li", "2i", 0.0519, 0.3752, 0.0087], ["C", "2i", 0.0004, 0.4388, 0.6948], ["C", "2i", 0.043, 0.2803, 0.5921], ["C", "2i", 0.0923, 0.0109, 0.9886], ["C", "2i", 0.1399, 0.8369, 0.5296], ["C", "2i", 0.1853, 0.5558, 0.8068], ["C", "2i", 0.2572, 0.2382, 0.2498], ["C", "2i", 0.2627, 0.8544, 0.4348], ["C", "2i", 0.2862, 0.6871, 0.3296], ["C", "2i", 0.3513, 0.191, 0.0186], ["C", "2i", 0.4223, 0.709, 0.2486], ["N", "2i", 0.1058, 0.5856, 0.2078], ["N", "2i", 0.1878, 0.1803, 0.0639], ["H", "2i", 0.0647, 0.9706, 0.8536], ["H", "2i", 0.0854, 0.5089, 0.4011], ["H", "2i", 0.1257, 0.3059, 0.5241], ["H", "2i", 0.1324, 0.2267, 0.6822], ["H", "2i", 0.1105, 0.9549, 0.5938], ["H", "2i", 0.1389, 0.2401, 0.2889], ["H", "2i", 0.1625, 0.6755, 0.8745], ["H", "2i", 0.1884, 0.9346, 0.0448], ["H", "2i", 0.1958, 0.9189, 0.3473], ["H", "2i", 0.2186, 0.7887, 0.6291], ["H", "2i", 0.2614, 0.5736, 0.7309], ["H", "2i", 0.2784, 0.5091, 0.9014], ["H", "2i", 0.3062, 0.1407, 0.8811], ["H", "2i", 0.3332, 0.362, 0.3018], ["H", "2i", 0.3532, 0.1608, 0.3032], ["H", "2i", 0.359, 0.6293, 0.425], ["H", "2i", 0.3651, 0.7728, 0.1592], ["H", "2i", 0.4018, 0.9268, 0.5244], ["H", "2i", 0.4165, 0.3176, 0.0637], ["H", "2i", 0.4494, 0.5925, 0.1792], ["H", "2i", 0.4605, 0.1249, 0.077], ["H", "2i", 0.4412, 0.2201, 0.6548]], "relaxed_in": "r²SCAN+rVV10", "starting_structure": "a measured one from the Crystallography Open Database"}, "ground_state": {"method": "r²SCAN+rVV10", "program": "our DFT code", "energy_above_hull_meV_per_atom": 102, "magnetic_order": "none"}, "notes_on_the_results": {"notes": ["The limits are from vacancies of Li, C, N and H; the vacancies of whole C₇NH₁₄ and C₆N₂H₁₆ groups; interstitial Li, C, N and H; the antisites Li on C, Li on N, Li on H, C on Li, C on N, C on H, N on Li, N on C, N on H, H on Li, H on C and H on N. Of the sites of C and H, only three each were calculated. Net charges are in brackets, with any spin. The elements' usual charges are no guide here, so each is taken with its electrons paired at growing charges of both signs, up to one that is too great for it, and beyond 4 only as far as its ions' full charges lead. One that involves only Li keeps its usual charge, though. Unpaired electrons are tried where one of those states has a level for them. A listed state needn't be the defect's stable one anywhere in the gap, and at a high charge may include carriers that the host traps beside it. A defect that rebuilds its bonds in a way that wasn't calculated may cost less, which would make a limit too hopeful. No group was calculated as an interstitial. The supercell has 140 atoms, and its images lie 9.5 Å apart. There, at one mean-value k-point, away from Γ, VASP relaxed 349 defect structures with PBEsol, and then, with r²SCAN+rVV10, each defect's best at each charge that it held. A relaxation stops, often at its first step in the second functional, once it is predicted to gain under 4 meV more in the first or 8 meV in the second, and that gain is counted. One that runs out of steps may have up to 50 meV left. The size correction (after Kumagai and Oba) uses a static permittivity of 2.8 to 3.0 by axis.", "Aligned by the mean electrostatic potential, HSE06's valence-band top lies 0.54 eV below r²SCAN+rVV10's, and its conduction-band bottom 0.40 eV above r²SCAN+rVV10's, whose gap is 3.40 eV with the supercell's settings. The chemical potentials are bounded by the crystal's competing phases, calculated in our DFT code with r²SCAN+rVV10 at 0 K, and by H₂ and N₂ at 1000 K and 1 bar, with free energies from CODATA and the NIST-JANAF tables. Any lower form of its own formula is ignored. These energies put the crystal 102 meV per atom above its competing phases of other formulas, so it is taken as level with them, which narrows the chemical potentials' range or fixes them. No growth is in equilibrium with so unstable a crystal. Its own atoms' chemical potentials are on average 0.10 eV higher than those that are used, and one element's may be many times that, which could shift a limit either way. By that average the C₇NH₁₄ vacancy, which sets the p-type limit, would cost 2.2 eV more. So that limit doesn't count as a value, by any hybrid's band edges. By that average the C₆N₂H₁₆ vacancy, which sets the n-type limit, would cost 2.4 eV more. So that limit doesn't count as a value, by any hybrid's band edges.", "p-type limit, only for information: 1.10 eV, counted from the valence-band top into the gap. With the Fermi level there, the C₇NH₁₄ vacancy (+) costs nothing. This is with chemical potentials, counted from the elements at 0 K, of −1.45 eV for Li, 0.00 eV for C, −0.49 eV for N and −0.32 eV for H, in equilibrium with elemental C, solid CH₄ from the Materials Project, solid NH₃ from the Materials Project and solid Li₂CN₂ from the Materials Project. By these energies the crystal can't form from H₂ and N₂ at 1000 K and 1 bar (−0.71 eV for H and −1.03 eV for N).", "In that growth, with the Fermi level at the valence-band top, the formation energies, in the order in which the donors would pin it, are −1.10 eV for the C₇NH₁₄ vacancy (+), −0.67 eV for interstitial H (+), −0.42 eV for H on C (+), −0.28 eV for the N vacancy (+), −0.55 eV for H on N (2+), 0.16 eV for N on C (+), 0.50 eV for H on N (+, spin 1/2), 0.91 eV for Li on C (+), 1.20 eV for interstitial Li (+), 1.35 eV for interstitial N (+), 2.70 eV for C on H (2+, spin 1/2), 2.73 eV for Li on N (2+), 1.77 eV for the H vacancy (+) and 2.18 eV for C on N (+). For a lower form of the H vacancy (+), interstitial C (2+), a lower form of Li on N (2+), Li on N (+), Li on H (2+), C on Li (+), C on H (+) and N on H (2+) there is only a rough estimate from PBEsol, by which each would pin the Fermi level later. Around the C₇NH₁₄ vacancy (+), its 2 nearest Li (at first 2.82 to 3.19 Å away) move by 0.5 to 0.8 Å outwards, and its nearest H (at first 3.25 Å away) moves about 0.05 Å inwards, counted from where the group's middle was.", "n-type limit, only for information: 2.38 eV, counted from the conduction-band bottom into the gap. With the Fermi level there, the C₆N₂H₁₆ vacancy (−, spin 1/2) costs nothing. This is in the same growth.", "In that growth, with the Fermi level at the conduction-band bottom, the formation energies, in the order in which the acceptors would pin it, are −2.38 eV for the C₆N₂H₁₆ vacancy (−, spin 1/2), −1.80 eV for N on C (−), −1.60 eV for the Li vacancy (−), −1.52 eV for the N vacancy (−), −1.41 eV for C on N (−), −1.93 eV for the C₆N₂H₁₆ vacancy (2−), −0.66 eV for interstitial N (−), −0.45 eV for H on C (−), −0.28 eV for the H vacancy (−), −0.13 eV for interstitial H (−), −0.09 eV for the C₇NH₁₄ vacancy (−), −0.06 eV for the C vacancy (2−), 0.13 eV for N on H (2−), 0.22 eV for the C vacancy (−, spin 1/2), 0.50 eV for N on H (−, spin 1/2), 0.54 eV for Li on C (−), 1.32 eV for Li on C (2−, spin 1/2), 2.72 eV for Li on C (3−), 1.03 eV for N on Li (−, spin 1/2), 2.27 eV for interstitial C (2−), 2.39 eV for C on H (2−, spin 1/2), 2.43 eV for N on Li (2−) and 4.82 eV for C on H (3−). Where a defect costs more at a greater charge, by these energies it never takes that charge with the Fermi level in the gap. For a lower form of the C vacancy (2−), the C vacancy (4−), the N vacancy (3−), a lower form of interstitial C (2−), interstitial N (3−), a lower form of Li on C (3−), Li on N (2−), Li on H (2−), C on Li (−), C on Li (3−), C on H (−), a lower form of C on H (3−), a lower form of N on Li (2−), H on Li (2−), H on C (3−) and H on N (2−) there is only a rough estimate from PBEsol, by which each would pin the Fermi level later. Around the C₆N₂H₁₆ vacancy (−, spin 1/2), its 6 nearest H (at first 3.20 to 3.62 Å away) move by under 0.05 Å on average, and its 2 nearest Li (at first 3.29 Å away) move by under 0.05 Å on average, counted from where the group's middle was.", "HSE06 often falls short in a gap this wide. DD-RSH-CAM, a hybrid whose exact exchange follows the crystal's screening in r²SCAN, puts the band edges 6.6 eV apart, by our DFT code and without spin–orbit coupling. With its edges in place of HSE06's, the same defects would give a p-type limit of 2.50 eV and an n-type limit of 3.22 eV. That can't be trusted across so large a difference, but the limits from HSE06 are probably too hopeful.", "The C vacancy (2+), the C vacancy (+), the N vacancy (3+), the N vacancy (2+), the H vacancy (3+), the H vacancy (2+), the C₇NH₁₄ vacancy (3+), the C₇NH₁₄ vacancy (2+), the C₆N₂H₁₆ vacancy (2+), the C₆N₂H₁₆ vacancy (+), interstitial C (4+), interstitial C (3+), interstitial N (3+), interstitial N (2+), interstitial H (3+), interstitial H (2+), Li on C (3+), Li on C (2+), Li on N (4+), Li on N (3+), Li on H (4+), Li on H (3+), C on Li (3+), C on Li (2+), C on N (3+), C on N (2+), C on H (3+), N on Li (2+), N on Li (+), N on C (3+), N on C (2+), N on H (4+), N on H (3+), H on Li (2+), H on Li (+), H on C (3+), H on C (2+), H on N (4+) and H on N (3+) are left out, since each doesn't hold that charge here, and takes electrons from the valence band or from distant atoms. The H vacancy (3−), the H vacancy (2−), the C₇NH₁₄ vacancy (3−), the C₇NH₁₄ vacancy (2−), the C₆N₂H₁₆ vacancy (4−), the C₆N₂H₁₆ vacancy (3−), interstitial C (4−), interstitial C (−), interstitial H (3−), interstitial H (2−), Li on N (4−), Li on H (4−), C on N (3−), C on N (2−), N on Li (4−), N on C (3−), N on C (2−), N on H (4−), N on H (3−), H on Li (4−) and H on N (4−) are left out, since each doesn't hold that charge here, and gives electrons to the conduction band or to distant atoms. Whether a defect holds a charge was tested only in PBEsol or r²SCAN, so a state that is left out might be held with the Fermi level between r²SCAN's band edge and HSE06's. One of the runs for each of the H vacancy (3+), interstitial C (2+), interstitial N (+), C on N (3+), C on H (3+) and N on H (4+) gave no usable energy, so a cheaper form may have been missed.", "The remaining notes are on the crystal's structure and ground state.", "Its volume ends 6% smaller than in the measured structure from which it began. The calculation leaves out thermal and zero-point expansion."]}, "run_times": {"this_property": ["Our DFT code, r²SCAN single point, 2 runs (70 atoms): 7 s (3×3×3 k-mesh) and 21 s (80 k-points) on 16 vCPUs (AMD EPYC).", "Our DFT code, r²SCAN single point with band energies, 3 runs (70 atoms, 3×3×3 k-mesh): from 16 s (bands at 59 k-points) to 35 s (bands at 107 k-points) on 16 vCPUs (AMD EPYC), summing to 73 s.", "Our DFT code, HSE06 single point with band energies (70 atoms, 12 k-points, bands at 3 k-points): 2.4 min on 16 vCPUs (AMD EPYC).", "Our DFT code, r²SCAN single point with band energies (70 atoms, 36 k-points, bands at 4 k-points): 6 s on 16 vCPUs (AMD EPYC).", "Our DFT code, r²SCAN DFPT Γ-point phonons, permittivity and Born charges with their ground state (70 atoms, 3×3×3 k-mesh, further k-points of its own for the field's response): 1.7 min on 16 vCPUs (AMD EPYC).", "pydefect, finite-size charge corrections, 379 runs: 2 to 4 s each on 4 vCPUs, summing to 15 min.", "Our DFT code, r²SCAN DFPT permittivity and Born charges with their ground state (70 atoms, 3×3×3 k-mesh, further k-points of its own for the field's response): 38 s on 16 vCPUs (Intel Xeon).", "Our DFT code, RPA@r²SCAN dielectric matrix at one q-point with its ground state (70 atoms, 1 k-point, 2,218 empty bands, 100 eV screening cutoff): 94 s on 16 vCPUs (Intel Xeon).", "Our DFT code, DD-RSH-CAM single point (70 atoms, 12 k-points): 1.8 min on 16 vCPUs (AMD EPYC).", "Our DFT code, DD-RSH-CAM's screened stand-in single point with band energies (70 atoms, 12 k-points, bands at 4 k-points): 4.3 min on 16 vCPUs (Intel Xeon).", "Its runs, timed or not, include those on the perfect crystal, and any on an element, but not those behind its hull of competing phases."]}}